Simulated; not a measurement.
{"formula": "Y3GaSi3", "space_group": "Imm2", "property": "orbital make-up of the electronic states", "method": {"name": "r²SCAN, with Löwdin's projections of the states", "program": "our DFT code", "known_error": "In our tests on 61 crystals, our DFT code and VASP agreed within 0.05 eV on a centre and 1 point on a share nine times in ten, but another choice of orbitals often changes a share by 10 to 60% of itself, and typically moves a centre by 0.1 eV, or by 0.3 for an early metal's d and 0.7 for a metal's p."}, "notes": ["Our DFT code projects the states on free atoms' orbitals, made orthogonal by Löwdin's method, and our own script averages over energy, so counts and shares are approximate.", "A shell's centre is the mean energy of the middle 80% of its filled states, over all its element's atoms, and its marks are the means around their 10% and 90% points. Its count includes its share of the bonds, so a formally empty shell has one too.", "Energies are from the Fermi level, and states are counted down to −17 eV. A shell may have gaps between its marks, so its centre is a mean and needn't be a level. Weight in a distant band can pull a mark far out, and the centre too.", "Densities of states are of both spins, and are converged to about 5%, except beside narrow peaks and in dips. Those at the Fermi level are averaged over about 0.1 eV, so beside a steep edge they take in its tail.", "The rest of the states lies in shells that aren't named, such as most elements' outer s, or in no orbital, as between the atoms. Most metals' empty p shells aren't projected on, so their neighbours' counts and shares take in part of that weight.", "The d shell of Y is wide enough to take in part of the neighbours' states, so its weight in the filled states and at the Fermi level can be too high."], "structure": {"cell": {"a": 3.889, "b": 4.241, "c": 17.817}, "sites": [["Y", "2a", 0, 0, 0], ["Y", "2a", 0, 0, 0.3701], ["Y", "2b", 0, 0.5, 0.6806], ["Ga", "2b", 0, 0.5, 0.2506], ["Si", "2a", 0, 0, 0.5366], ["Si", "2a", 0, 0, 0.8325], ["Si", "2b", 0, 0.5, 0.1173]], "relaxed_in": "r²SCAN", "starting_structure": "a calculated one from the Alexandria database"}, "values": {"filled_shells": {"Y 4d": {"electrons_per_atom": 2.2, "centre_eV": -2.14, "lower_mark_eV": -7.0, "upper_mark_eV": -0.3}, "Ga 4s": {"electrons_per_atom": 1.0, "centre_eV": -7.72, "lower_mark_eV": -10.3, "upper_mark_eV": -3.5}, "Ga 4p": {"electrons_per_atom": 2.3, "centre_eV": -3.64, "lower_mark_eV": -8.5, "upper_mark_eV": -1.0}, "Si 3p": {"electrons_per_atom": 2.9, "centre_eV": -3.33, "lower_mark_eV": -7.1, "upper_mark_eV": -1.4}}, "states_at_the_fermi_level_per_eV_per_atom": 0.36, "mean_states_per_eV_per_atom_in_ranges_from_the_fermi_level": {"−1.5 to 0 eV": 0.42, "−0.3 to 0 eV": 0.44, "0 to 0.3 eV": 0.38, "0 to 1.5 eV": 0.35}, "shares_at_the_fermi_level_percent": {"Y 4d": 69, "Si 3p": 15, "Ga 4p": 7, "Ga 4s": 1, "the rest": 8}, "states_at_the_fermi_level_per_eV_per_atom_of_its_element": {"Y 4d": 0.57, "Ga 4s": 0.021, "Ga 4p": 0.19, "Si 3p": 0.13}}, "ground_state": {"method": "r²SCAN", "program": "our DFT code", "energy_above_hull_meV_per_atom": 13, "magnetic_order": "none"}, "notes_on_the_results": {"notes": ["Within 1.5 eV of the Fermi level the density of states, per eV and atom and averaged over about 0.1 eV, is highest (0.59) at −0.35 eV. It stays above half of that from −0.97 to +0.72 eV. Within 1.5 eV of the Fermi level it is lowest (0.20) at +0.85 eV."]}, "run_times": {"this_property": ["Our DFT code, r²SCAN single point with density of states (7 atoms, 9×9×9 k-mesh, 17×17×17 k-mesh for the density of states): 44 s on 16 vCPUs (AMD EPYC)."]}}